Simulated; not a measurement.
{"formula": "Rb2TaTe3", "space_group": "P-1", "property": "spin–orbit splittings at the band edges", "method": {"name": "r²SCAN with spin–orbit coupling", "program": "dft", "known_error": "In our tests on 11 semiconductors with no atom heavier than tellurium, r²SCAN's split-off energies were typically 5% under the measured ones (in Carrier and Wei, arXiv:cond-mat/0403409), while its gaps are usually too narrow, and its spin splittings have had only one test against measurement (Sakano et al., arXiv:1205.3005)."}, "notes": ["The bands, and so the gap, were made self-consistent with spin–orbit coupling, with no atom moved.", "The crystal has an inversion, which with time reversal keeps every level twofold, so no band's spins are split.", "Coordinates of k are in the reciprocal axes of the conventional cell.", "The remaining notes are on the crystal's structure and ground state.", "The gap in r²SCAN+rVV10 is typically 20 to 30% too narrow, by our tests."], "structure": {"cell": {"a": 7.656, "b": 8.093, "c": 9.313, "alpha": 73.95, "beta": 69.61, "gamma": 68.84}, "sites": [["Rb", "2i", 0.0898, 0.19, 0.1349], ["Rb", "2i", 0.375, 0.5383, 0.3046], ["Ta", "2i", 0.3799, 0.0485, 0.6591], ["Te", "2i", 0.1425, 0.3663, 0.7126], ["Te", "2i", 0.2644, 0.9136, 0.4873], ["Te", "2i", 0.3913, 0.8195, 0.918]], "relaxed_in": "r²SCAN+rVV10", "starting_structure": "a calculated one from the Open Quantum Materials Database"}, "values": {"r²SCAN_gap_without_the_coupling_eV": 1.28, "r²SCAN_gap_with_the_coupling_eV": 1.27, "valence_top_at": "zone-boundary point k = (0.5, 0.5, 0.5)", "conduction_bottom_at": "near k = (0.21, 0.54, −0.08)", "valence_spin_splitting_meV": 0, "valence_spin_splitting_coefficient_α_eV_Å": 0, "conduction_spin_splitting_meV": 0, "conduction_spin_splitting_coefficient_α_eV_Å": 0}, "ground_state": {"method": "r²SCAN+rVV10", "program": "dft", "energy_above_hull_meV_per_atom": 44, "magnetic_order": "none"}, "notes_on_the_results": {"notes": ["Without the coupling, neither edge is a threefold level that lies clear of the other bands, so no split-off energy is given."]}, "run_times": {"this_property": ["r²SCAN single point (12 atoms, 3×3×3 k-mesh): 21 s on 4 vCPUs (Intel Xeon).", "r²SCAN single point (12 atoms, 80 k-points): 7 s on 16 vCPUs (AMD EPYC).", "r²SCAN single point with band energies, 3 runs (12 atoms, 3×3×3 k-mesh): from 10 s (bands at 93 k-points) to 23 s (bands at 60 k-points) on 16 vCPUs, summing to 47 s.", "r²SCAN+SOC single point with band energies (12 atoms, 3×3×3 k-mesh, with a search for the band edges over many further k-points): 39 s on 16 vCPUs (Intel Xeon).", "Together these used 26 vCPU-minutes."]}}